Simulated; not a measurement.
{"formula": "CaPt2Al5", "space_group": "Immm", "property": "electric field gradients and quadrupole couplings", "method": {"name": "r²SCAN", "program": "dft", "known_error": "These runs use's own PAW data, which differ from the ground state's."}, "notes": ["The gradients are for atoms at rest. Vzz is the tensor's principal value of largest size. A coupling is the size of eQVzz/h, for the isotope's tabulated quadrupole moment Q (Stone, IAEA, INDC(NDS)-0833, 2021). A site's number counts its element's sites in the structure's order.", "Spin–orbit coupling is left out, which can move the gradients at and beside Pt. In our tests it moved some heavy elements' by next to nothing, and Bi's in Bi₂Se₃ by over half.", "We haven't compared a gradient at Pt with measurement, so the known error doesn't cover it."], "caution": "Some of these results are doubtful; see the notes after them.", "values": {"sites": {"Ca": {"Vzz_1e21_V_per_m2": 3.86, "asymmetry": 0.31, "isotope": "43Ca", "quadrupole_coupling_size_MHz": 3.81, "highest_NQR_line_MHz": 0.808}, "Pt": {"Vzz_1e21_V_per_m2": 5.81, "asymmetry": 0.03, "Vzz_axis": "along a"}, "Al1": {"Vzz_1e21_V_per_m2": -5.3, "asymmetry": 0.21, "isotope": "27Al", "quadrupole_coupling_size_MHz": 18.8, "highest_NQR_line_MHz": 5.59}, "Al2": {"Vzz_1e21_V_per_m2": -1.74, "asymmetry": 0.8, "isotope": "27Al", "quadrupole_coupling_size_MHz": 6.17, "highest_NQR_line_MHz": 1.69}}}, "structure": {"cell": {"a": 4.015, "b": 7.392, "c": 9.839}, "sites": [["Ca", "2a", 0, 0, 0], ["Pt", "4j", 0.5, 0, 0.2557], ["Al", "2d", 0.5, 0, 0.5], ["Al", "8l", 0, 0.1894, 0.3458]], "relaxed_in": "r²SCAN", "starting_structure": "a calculated one from the Open Quantum Materials Database"}, "ground_state": {"method": "r²SCAN", "program": "dft", "energy_above_hull_meV_per_atom": 48, "magnetic_order": "none"}, "notes_on_the_results": {"notes": ["By Löwdin's projections in the DFT code, Pt's d orbitals hold 9.05 electrons, and dxy + dx²−y² − (dxz + dyz)/2 − dz² is −0.02, with z along the axis of Vzz. These counts move charge from anions to cations, so they compare only between sites with like neighbours, and to about 0.03 electron. A positive imbalance makes Vzz more positive, but uneven p orbitals, which aren't counted, often outweigh it.", "The gradient at Pt is what is left of large parts that cancel.", "At Ca, Al1 and Al2, a coarser mesh of k-points may change the gradient by up to a quarter, or by 0.04 × 10²¹ V/m² where it is small."]}, "run_times": {"this_property": ["r²SCAN single point with electric field gradients (8 atoms, 2,880 k-points): 76 s on 4 vCPUs (Intel Xeon).", "r²SCAN single point with electric field gradients on a coarser k-mesh as a check (8 atoms, 1,536 k-points): 66 s on 4 vCPUs (Intel Xeon).", "r²SCAN single point (8 atoms, 576 k-points): 9 s on 4 vCPUs (AMD EPYC).", "Together these used 10 vCPU-minutes."]}}